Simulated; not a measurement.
{"formula": "Na2LaPuSe4", "space_group": "P2/m", "property": "band gap", "method": {"name": "HSE06, without phonons or spin–orbit coupling", "program": "dft", "known_error": "We have no test on such magnets, and in our tests on four magnetic dioxides of actinides HSE06 missed the measured gap by 0.3 eV on average."}, "notes": ["Whether the gap is direct is judged in the zone of the magnetic cell, which is twice as large as the crystal's primitive cell and folds its bands.", "Spin–orbit coupling, which is left out, splits a partly filled f shell, and may change this gap markedly.", "The remaining notes are on the crystal's structure and ground state.", "A partly filled 5f shell has several states in r²SCAN, and a calculation can end in one that is up to 0.1 eV per atom above the lowest, with another gap and another ranking of the magnetic orders.", "r²SCAN puts the filled 5f levels of plutonium too high and the empty ones too low, so the real gap may be much wider than r²SCAN's.", "r²SCAN+rVV10 can choose the wrong magnetic order, or give one to a crystal that really has none."], "caution": "The crystal's structure or ground state is in some doubt; see the notes after the results.", "values": {"band_gap_eV": 2.45, "gap_type": "indirect, but nearly direct", "least_direct_gap_eV": 2.48, "band_gap_with_spin_orbit_eV": null}, "structure": {"cell": {"a": 7.265, "b": 4.306, "c": 7.41, "beta": 110.04}, "sites": [["Na", "1a", 0, 0, 0], ["Na", "1f", 0, 0.5, 0.5], ["La", "1e", 0.5, 0.5, 0], ["Pu", "1g", 0.5, 0, 0.5], ["Se", "2m", 0.2587, 0, 0.7468], ["Se", "2n", 0.2624, 0.5, 0.2605]], "relaxed_in": "r²SCAN+rVV10", "starting_structure": "a calculated one from the Alexandria database"}, "ground_state": {"method": "r²SCAN+rVV10", "program": "dft", "energy_above_hull_meV_per_atom": 2, "band_gap_eV": 0.99, "band_gap_with_spin_orbit_eV": 0.79, "magnetic_order": "antiferromagnetic", "kind_of_order_is_decided_in_this_method": false}, "notes_on_the_results": {"notes": ["HSE06 with spin–orbit coupling isn't set up here for magnets. The change that the coupling makes in r²SCAN+rVV10 would leave a gap of 2.25 eV, but what it does to this partly filled shell there needn't hold in HSE06.", "The remaining notes are on the crystal's structure and ground state.", "The ground state's moments on plutonium are the spins alone, without the orbital moments that spin–orbit coupling brings. The real moments on plutonium, and their order, may be quite different, or they may vanish.", "The magnetic order is undecided, since the lowest states are too close to rank with confidence.", "The gap depends on the order: in r²SCAN+rVV10 and on the same k-points, another state, with a net moment of 5.0 μB per formula unit, has a gap that is 0.30 eV narrower."]}, "run_times": {"this_property": ["HSE06 single point with band energies (16 atoms, 3×3×3 k-mesh, bands at 6 k-points, spin-polarised): 14 min on 16 vCPUs (Intel Xeon).", "HSE06 single point with band energies (16 atoms, 3×3×3 k-mesh, bands at 6 k-points, spin-polarised): 5.3 min on 32 vCPUs (AMD EPYC).", "PBEsol+U single point, 2 runs (16 atoms, 6 k-points, spin-polarised): 17 to 35 s each on 4 vCPUs (Intel Xeon).", "PBEsol+U search for the lowest filling of the orbitals (16 atoms, 6 k-points, spin-polarised, light settings): 1.9 min on 4 vCPUs (Intel Xeon).", "Together these used 6.7 vCPU-hours."]}}